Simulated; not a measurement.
{"formula": "Sr6YFe(BO3)6", "space_group": "R-3", "property": "surface energy and band edges", "of": {"face": "(3 1 -4 2)", "termination": "Sr (out of Sr2BO), with O at 0.11 Å, half a plane of O at 0.26 Å, half a plane of O at 1.06 Å, SrBO (out of Sr2BO) at 1.35 Å and SrB2O3 at 1.51 Å beneath it as cut"}, "method": {"name": "r²SCAN+U (U = 2.5 eV on Fe) on a slab", "program": "dft"}, "notes": ["The cut isn't flat, but goes round some atoms.", "The cut breaks 21.3 Sr–O (2.53 to 2.88 Å), 2.5 Y–O (2.27 Å) and 1.3 Fe–O (2.03 Å) bonds per nm², for the two new faces together.", "With a U, the d or f electrons at a face may have several states, and no other was sought.", "The slab is bare and stoichiometric. A learned potential (PET-OMat) chose its cut and starting positions, from which r²SCAN+U relaxed it, with its middle held.", "The remaining notes are on the crystal's structure and ground state.", "In our tests on oxides, the gap in r²SCAN with a U missed measured ones by 0.5 eV on average, and was about as often too wide as too narrow.", "r²SCAN+U can choose the wrong magnetic order, or give one to a crystal that really has none."], "caution": "Some of these results are doubtful; see the notes after them.", "structure": {"cell": {"a": 12.202, "c": 9.182}, "sites": [["Sr", "18f", 0.043, 0.4714, 0.3062], ["Y", "3a", 0, 0, 0], ["Fe", "3b", 0, 0, 0.5], ["B", "18f", 0.0574, 0.1939, 0.2403], ["O", "18f", 0.0055, 0.263, 0.1904], ["O", "18f", 0.0341, 0.872, 0.1496], ["O", "18f", 0.0461, 0.1596, 0.386]], "relaxed_in": "r²SCAN+U (U = 2.5 eV on Fe)", "starting_structure": "a calculated one from the Materials Cloud three-dimensional crystals database, as copied in the data set Massive Atomic Diversity", "slab": {"atoms": 256, "thickness_A": 19.8, "surface_cell": {"a": 7.68, "b": 20.8, "gamma": 89.0}}}, "values": {"surface_energy_J_per_m2": null, "ionisation_energy_eV": null, "electron_affinity_eV": null}, "ground_state": {"method": "r²SCAN+U", "program": "dft", "energy_above_hull_meV_per_atom": 0, "magnetic_order": "ferromagnetic", "kind_of_order_is_decided_in_this_method": false}, "notes_on_the_results": {"notes": ["More than 3.5 Å below the face, neighbouring atoms move 0.5 Å against each other as the slab relaxes, so it may no longer be a piece of this crystal. So its figures are unreliable, and none is given as a value.", "The remaining notes are on the crystal's structure and ground state.", "The magnetic order is undecided, since the lowest states are too close to rank with confidence. The spins lie 7.7 Å or more apart and hardly couple, so they would be paramagnetic at all but the lowest temperatures."], "on_the_method": {"known_error": "None applies, since it gives no value."}}, "run_times": {"this_property": ["The learned potential PET-OMat, first guess at the structure, which DFT may not use (32 atoms): 19 s on 4 vCPUs (Intel Xeon).", "The learned potential PET-OMat, screening and relaxations of candidate slabs, 6 runs: from 12 s (at most 96 atoms) to 14 min (at most 200 atoms, 8 faces) on 16 vCPUs (AMD EPYC), summing to 35 min.", "r²SCAN+U single point, 13 runs (spin-polarised): from 11 s (32 atoms, 54 k-points) to 11 min (160 atoms, 9 k-points, cell with vacuum) on 16 vCPUs (AMD EPYC), summing to 30 min.", "r²SCAN+U single point, 2 runs (spin-polarised, cell with vacuum): 12 min (96 atoms, 64 k-points) and 21 min (160 atoms, 36 k-points) on 32 vCPUs (AMD EPYC).", "r²SCAN+U relaxation in a fixed cell, 4 runs (spin-polarised, cell with vacuum): from 1.8 min (64 atoms, 6 k-points, 9 steps) to 7.0 min (256 atoms, 3 k-points, 8 steps) on 16 vCPUs (AMD EPYC), summing to 15 min.", "r²SCAN+U single point with band energies, 3 runs (spin-polarised): from 9 s (32 atoms, 3×3×3 k-mesh, bands at 1 k-point) to 11 min (256 atoms, 3 k-points, bands at 11 k-points, cell with vacuum) on 16 vCPUs (AMD EPYC), summing to 14 min.", "HSE06 single point with band energies (32 atoms, 3×3×3 k-mesh, bands at 3 k-points, spin-polarised): 1.7 min on 16 vCPUs (AMD EPYC).", "HSE06 single point (64 atoms, 4 k-points, spin-polarised, cell with vacuum): 57 min on 16 vCPUs (AMD EPYC).", "Together these used 59 vCPU-hours.", "These runs were for 4 cuts of its faces together."]}}